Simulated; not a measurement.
{"formula": "SrYCuTe2S", "space_group": "Cmcm", "property": "band gap under pressure", "method": {"name": "r²SCAN+rVV10, from cells of slightly less and more volume with the shape and atoms relaxed, at 0 K", "program": "dft", "known_error": "In our tests of r²SCAN on nine mostly stiff crystals without moments, the gap's dE/d ln V was on average 1.0 eV from the measured one and its dE/dP 7 meV per GPa, though a soft crystal's error per GPa can be many times that."}, "notes": ["The slopes leave out spin–orbit coupling, which can change them.", "The remaining notes are on the crystal's structure and ground state.", "r²SCAN+rVV10 puts Cu's and Ag's filled d levels too high, so such a compound's gap is typically 0.6 to 1.1 eV too narrow, and can close.", "With spin–orbit coupling a gap in r²SCAN+rVV10 is usually too narrow, so it needn't be nearer the real one than the gap without."], "caution": "Some of these results are doubtful; see the notes after them.", "structure": {"cell": {"a": 4.191, "b": 14.253, "c": 10.485}, "sites": [["Sr", "4c", 0, 0.2793, 0.25], ["Y", "4a", 0, 0, 0], ["Cu", "4c", 0, 0.5212, 0.25], ["Te", "8f", 0, 0.3538, 0.5656], ["S", "4c", 0, 0.9357, 0.25]], "relaxed_in": "r²SCAN+rVV10", "starting_structure": "a calculated one from the Open Quantum Materials Database"}, "values": {"gap_slope_with_pressure_meV_per_GPa": -54.2, "gap_slope_with_log_volume_eV": 2.88, "least_direct_gap_slope_with_log_volume_eV": null, "hydrostatic_bulk_modulus_GPa": 53.2}, "ground_state": {"method": "r²SCAN+rVV10", "program": "dft", "energy_above_hull_meV_per_atom": 25, "band_gap_eV": 0.8, "band_gap_with_spin_orbit_eV": 0.67, "magnetic_order": "none"}, "notes_on_the_results": {"notes": ["With 2% less and more volume (steps of 0.02 in ln V), and the shape and atoms relaxed, the pressure changes by +1.11 and −1.01 GPa, which is a bulk modulus of 53.2 GPa. Each 1% of volume changes a by 0.34%, b by 0.38% and c by 0.28%.", "The r²SCAN+rVV10 gap changes by −58 meV when squeezed and by +57 meV when stretched, so dE/d ln V is 2.88 eV and dE/dP is −54.2 meV per GPa.", "The least direct gap changes by −38 meV when squeezed and by +24 meV when stretched. Those make no single slope. The squeezed side alone gives a dE/d ln V of 1.90 eV and the stretched side 1.18, and neither counts as a result."]}, "run_times": {"this_property": ["r²SCAN+rVV10 relaxation in a fixed cell, 6 runs (12 atoms, 144 k-points): from 10 s (1 step) to 20 s (4 steps) on 16 vCPUs (AMD EPYC), summing to 99 s.", "r²SCAN+rVV10 single point with band energies, 3 runs (12 atoms, 96 k-points, bands at 54 k-points): 11 to 15 s each on 16 vCPUs (AMD EPYC), summing to 40 s.", "Together these used 37 vCPU-minutes."]}}